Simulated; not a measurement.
{"formula": "Bi2CuTaO6", "space_group": "P2_1/c", "property": "refractive index and optical absorption", "method": {"name": "r²SCAN with spin–orbit coupling, by independent particles, with the shift that would give HSE06's gap without the coupling, and without excitons, local fields or phonons", "program": "dft", "known_error": "In our tests it missed 15 measured gaps of compounds of Tl, Pb or Bi by 0.4 eV on average, mostly too low, and eight refractive indices were 4% too high."}, "notes": ["Each transition is smeared by 0.1 eV, which limits how well an onset is placed.", "The onsets share the error of HSE06's gap. In our tests on 25 oxides of early transition metals to which it gave 2 to 4 eV, HSE06 missed the measured gap, mostly an edge of absorption, by 0.4 eV on average, and was usually too wide.", "The remaining notes are on the crystal's structure and ground state.", "r²SCAN binds monovalent Cu in oxides too weakly against divalent Cu and the metal, by about 0.1 eV for each Cu atom in our test against measurement. So it makes Cu₂O unstable against CuO and Cu, though the real one is stable.", "r²SCAN puts Cu's and Ag's filled d levels too high, so such a compound's gap is typically 0.8 to 1.5 eV too narrow, and can close.", "With spin–orbit coupling a gap in r²SCAN is usually too narrow, so it needn't be nearer the real one than the gap without."], "structure": {"cell": {"a": 5.682, "b": 4.985, "c": 11.246, "beta": 118.74}, "sites": [["Bi", "4e", 0.2028, 0.0378, 0.7065], ["Cu", "2a", 0, 0, 0], ["Ta", "2d", 0.5, 0, 0.5], ["O", "4e", 0.1705, 0.2186, 0.4544], ["O", "4e", 0.2628, 0.7295, 0.8471], ["O", "4e", 0.4222, 0.7114, 0.1306]], "relaxed_in": "r²SCAN", "starting_structure": "a calculated one from the Alexandria database"}, "values": {"refractive_index_at_long_wavelengths": 2.47, "electronic_permittivity": 6.09, "refractive_index_at_589_nm": 2.65, "refractive_index_at_589_nm_by_polarisation": {"at 23° from a": 2.59, "along b": 2.62, "at 51° from c": 2.74}, "birefringence_at_long_wavelengths": 0.104, "birefringence_at_589_nm": 0.149, "abbe_number": null, "onset_of_direct_absorption_at_1_per_μm_eV": 2.54, "onset_above_band_gap_eV": 0.21, "onset_of_direct_absorption_at_10_per_μm_eV": 2.98, "direct_absorption_at_589_nm_per_μm": 0, "efficiency_of_an_ideal_solar_cell_0.5_μm_thick_by_direct_absorption_percent": 12.1}, "ground_state": {"method": "r²SCAN", "program": "dft", "energy_above_hull_meV_per_atom": 101, "magnetic_order": "none"}, "notes_on_the_results": {"notes": ["Every transition is moved up by 1.03 eV, which without the coupling would make the least direct gap 2.93 eV, as in HSE06. The coupling narrows r²SCAN's least direct gap by 0.59 eV, to 1.30 eV, which the shift makes 2.33 eV. The band gap is taken as 2.33 eV too, since the change in r²SCAN's would leave the one in HSE06 at 2.39 eV, above that direct gap.", "Some polarisation reaches 1 per μm at 2.40 eV, and at 2.77 eV all of them do, a spread of 0.38 eV. The first polarisation lies perpendicular to the ab plane and the last along a, 90° apart.", "Up to 9 eV, the mean ε₂, smoothed by 0.1 eV, has peaks of 4.5 at 4.0 eV and 8.0 at 6.2 eV.", "The mean index rises by 0.1965 from 656 to 486 nm, for an Abbe number of 8.4, which doesn't count, since the crystal absorbs at or near those wavelengths.", "Sunlight (AM1.5G) offers 8.5 mA/cm² above the band gap of 2.33 eV, of which a film 500 nm thick on a mirror, with no reflection at its front, absorbs 6.5. With only the radiative loss of a perfect absorber with that gap, a film's efficiency would be 12.1%.", "Without the coupling, by the same functional and shift, absorption would reach 1 per μm at 3.04 eV, which is 0.33 eV above its band gap of 2.71 eV; the spread between polarisations would be 0.25 eV; the index at 589 nm would be 2.53; the Abbe number would be 13.6; a film's efficiency would be 3.9%."]}, "run_times": {"this_property": ["r²SCAN single point (20 atoms, 36 k-points): 11 s on 4 vCPUs (AMD EPYC).", "HSE06 single point with band energies (20 atoms, 32 k-points, bands at 5 k-points): 26 s on 16 vCPUs (AMD EPYC).", "r²SCAN+SOC single point with band energies (20 atoms, 36 k-points, with a search for the band edges over many further k-points): 20 s on 16 vCPUs (AMD EPYC).", "r²SCAN+SOC single point with independent-particle optics (20 atoms, 108 k-points, 864-point k-mesh for the optics, 336 bands): 12 min on 16 vCPUs (AMD EPYC).", "r²SCAN single point with independent-particle optics (20 atoms, 108 k-points, 864-point k-mesh for the optics, 168 bands): 69 s on 16 vCPUs (AMD EPYC).", "r²SCAN single point with independent-particle optics (20 atoms, 60 k-points, 30-point k-mesh for the optics, 168 bands, k·p interpolation between the k-points): 76 s on 4 vCPUs (AMD EPYC).", "Together these used 3.9 vCPU-hours."]}}